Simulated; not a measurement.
{"formula": "SrCd2Sb2", "space_group": "P-3m1", "property": "an insulator's gap by self-consistent GW, the same whatever the starting functional", "method": {"name": "QSGW, starting from the crystal as relaxed in r²SCAN+rVV10", "program": "VASP 6.6.1; our DFT code", "as_run": ["QSGW, by VASP on top of our DFT code's G₀W₀, on the structure that r²SCAN+rVV10 relaxed in our DFT code, without spin–orbit coupling or phonons. Starting from HSE06, the levels and orbitals are iterated in both G and the screening."], "by_quantity": ["band gap, least direct gap: QSGW"], "in_general": "Quasiparticle self-consistent GW iterates the levels and orbitals until they reproduce themselves, so it doesn't depend on the starting functional. Its screening lacks the attraction between electrons and holes and is too weak, so its gaps were 0.55 eV wider than measured ones on average over 154 crystals (Großmann and colleagues, 2025). Spin–orbit coupling and phonons, which both narrow gaps, are left out. Our DFT code calculates the first step and VASP the further cycles. Our own scripts extrapolate the first step in plane waves and k-points, add the cycles' change, corrected for their coarse mesh, and interpolate onto denser bands."}, "notes": ["QSGW, by VASP on top of our DFT code's G₀W₀, on the structure that r²SCAN+rVV10 relaxed in our DFT code, without spin–orbit coupling or phonons. Starting from HSE06, the levels and orbitals are iterated in both G and the screening."], "structure": {"cell": {"a": 4.723, "c": 7.816}, "sites": [["Sr", "1a", 0, 0, 0], ["Cd", "2d", "1/3", "2/3", 0.3691], ["Sb", "2d", "1/3", "2/3", 0.7496]], "relaxed_in": "r²SCAN+rVV10", "starting_structure": "a measured one from the Crystallography Open Database"}, "values": {"band_gap_by_QSGW_in_eV": 0.82, "least_direct_gap_by_QSGW_in_eV": 0.86}, "notes_on_the_results": {"notes": ["Band gap by QSGW: 0.82 eV, indirect, from Γ to a point near k = (0, 0, 0.18). At their nearest, the two edges' k-points lie 0.15 Å⁻¹ apart. The least direct gap is 0.86 eV, at Γ. Here k is in the reciprocal axes of the conventional cell.", "Between the two edge states HSE06 gives a gap of 0.64 eV, one step of GW from it gives 0.76 and QSGW gives 0.82.", "Spin–orbit coupling narrows r²SCAN's gap by 0.21 eV, which isn't included."], "on_the_method": {"caveats": ["The numerical error is about ±0.11 eV, its largest part from the first step's extrapolations."], "uncertainty_of_the_calculation": {"band gap": "0.11 eV"}}}, "run_times": {"this_calculation": ["Our DFT code, G₀W₀@HSE06 quasiparticle energies with their ground state, 5 runs (5 atoms): from 8 s (4 k-points, 415 bands, 105 eV screening cutoff) to 27 s (108 k-points, 383 bands, 100 eV screening cutoff) on 16 vCPUs (AMD EPYC), summing to 69 s.", "Our DFT code, G₀W₀@HSE06 quasiparticle energies with their ground state (5 atoms, 4 k-points, 383 bands, 100 eV screening cutoff): 14 s on 4 vCPUs (Intel Xeon).", "Our DFT code, r²SCAN+rVV10 single point with band energies, 2 runs (5 atoms, 196 k-points): 6 s (bands at 1 k-point) and 13 s (bands at 25 k-points) on 4 vCPUs (Intel Xeon).", "Our DFT code, r²SCAN single point, 2 runs (5 atoms): 5 s (75 k-points) and 6 s (288 k-points) on 4 vCPUs (AMD EPYC).", "Our DFT code, r²SCAN single point with band energies, 7 runs (5 atoms): from 6 s (196 k-points, bands at 18 k-points) to 13 s (196 k-points, bands at 117 k-points) on 4 vCPUs, summing to 56 s.", "Our DFT code, r²SCAN+SOC single point with band energies (5 atoms, 144 k-points, with a search for the band edges over many further k-points): 14 s on 16 vCPUs (Intel Xeon).", "Our DFT code, r²SCAN+SOC single point with band energies (5 atoms, 144 k-points, bands at 8 k-points): 21 s on 4 vCPUs (Intel Xeon)."]}}